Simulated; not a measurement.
{"formula": "CsNaTcF6", "space_group": "P-31c", "property": "band gap", "method": {"name": "HSE06, without phonons or spin–orbit coupling", "program": "dft", "known_error": "In our one test on a magnet of a 4d or 5d metal HSE06's gap was about 2 eV wider than the measured one, and in 44 magnetic insulators of 3d metals it missed by 0.7 eV on average."}, "notes": ["The least direct gap is taken within one spin.", "Excitations within a partly filled d shell can absorb light far below this gap.", "The remaining notes are on the crystal's structure and ground state.", "r²SCAN can choose the wrong magnetic order, or give one to a crystal that really has none."], "caution": "The crystal's structure or ground state is in some doubt; see the notes after the results.", "values": {"band_gap_eV": 4.51, "gap_type": "between opposite spins", "valence_top_at": "M", "conduction_bottom_at": "Γ", "least_direct_gap_eV": 5.86, "least_direct_gap_at": "M"}, "structure": {"cell": {"a": 5.75, "c": 12.678}, "sites": [["Cs", "2b", 0, 0, 0], ["Na", "2c", "1/3", "2/3", 0.25], ["Tc", "2d", "2/3", "1/3", 0.25], ["F", "12i", 0.0467, 0.397, 0.6629]], "relaxed_in": "r²SCAN", "starting_structure": "a calculated one from the Alexandria database"}, "ground_state": {"method": "r²SCAN", "program": "dft", "energy_above_hull_meV_per_atom": 27, "band_gap_eV": 2.89, "magnetic_order": "ferromagnetic", "kind_of_order_is_decided_in_this_method": false}, "notes_on_the_results": {"notes": ["The valence top is in the majority spin, and the conduction bottom in the other.", "The remaining notes are on the crystal's structure and ground state.", "The magnetic order is undecided, since the lowest states are too close to rank with confidence."]}, "run_times": {"this_property": ["HSE06 single point (18 atoms, 32 k-points, spin-polarised): 26 s on 16 vCPUs (AMD EPYC)."]}}